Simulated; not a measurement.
{"material": "amorphous SiO₂/largely crystalline HfO₂ with an oxide layer of 50% In and 50% Zr", "family": "dipole layers between amorphous silica and largely crystalline hafnia", "design": {"dopant": "Zr", "codopant": "In", "share": 50}, "added_cations_1e14_per_cm2": {"In": 3.63, "Zr": 3.63}, "method": "Learned potentials made this structure. NEP89 quenched the two films, and PET-MAD relaxed them, and then, with every mass set to 25 u, melted the middle of the stack at 5000 K, held it at 3200 K for 4.5 ps, cooled it to 1400 K in 9 ps and then to 100 K, and relaxed it. r²SCAN at 500 eV (PAW, Γ point, dipole correction) then relaxed it for up to 12 steps, towards 0.12 eV/Å. Atoms tagged 0 stayed where the potentials put them, and those tagged 2 moved as one body. The undoped stacks' and crystalline oxides' values were calculated beforehand in the DFT code, with the same PAW files. A threshold shift is the vacuum step of a blank, which is the same stack with a layer of HfO₂, less this stack's.", "check_against_measurements": "This method missed its check: for six elements, differences between mean shifts were 0.32 V off, where 0.25 was allowed and predicting no change gives 0.44. That supports a large change's direction, and not its size. The other quantities are unchecked. No measured shift was compared for In. No measured shift was compared for Zr.", "limits": "There is no silicon channel, gate metal or fixed charge, and the layer was put at the interface by hand. The potentials have no explicit long-range electrostatics. PET-MAD's energies favour large dipoles more than r²SCAN's do, so it probably exaggerates differences between layers. The slab's free faces can set its gap. The melt's height is fixed by an assumed volume for each oxide, which the added thickness mostly repeats.", "note": "This is one small glass. Its step scatters from glass to glass by 0.6 to 1.2 V, depending on the layer, so only the mean of many is a prediction. A state's shares are as the DFT code divides it among the atoms, and another division would give other shares.", "zero_of_the_shifts": "The blank only adds HfO₂ to HfO₂, which should shift nothing, yet its vacuum step lies 0.26 ± 0.05 V from that of the stack with no layer, for an unknown cause. So the zero of these shifts is unsure by about that much, and those from the blank were mostly more negative than the measured ones. This layer's mean shift is negative from the blank and positive from the stack with no layer, so the calculation doesn't show which way it moves a threshold.", "threshold_shift_of_all_cells_V": {"mean": -0.121, "standard_error": 0.066, "cells": 128, "mean_from_the_stack_with_no_layer": 0.144}, "r2SCAN": {"vacuum_step_hafnia_less_silica_eV": -2.068, "slab_gap_eV": 3.74, "highest_filled_state_shares": {"Si": 0.01, "O": 0.93, "Hf": 0.04, "Zr": 0.0, "In": 0.01}, "lowest_empty_state_shares": {"Si": 0.0, "O": 0.49, "Hf": 0.37, "Zr": 0.02, "In": 0.11}, "threshold_shift_V": 1.447, "largest_force_left_eV_per_angstrom": 0.541, "dopants": {"In": {"effective_coordination_number": 4.43, "oxygen_bond_angstrom": 2.097, "share_of_its_oxygens_on_Si": 0.29, "share_of_its_oxygens_on_Hf": 0.71}, "Zr": {"effective_coordination_number": 5.47, "oxygen_bond_angstrom": 2.097, "share_of_its_oxygens_on_Si": 0.53, "share_of_its_oxygens_on_Hf": 0.47}}, "Si_O_Si_bridges": 39, "oxygens_on_one_Si": 18, "O_O_bonds": 0}, "structure_from_the_learned_potentials": {"cell_angstrom": [10.5, 10.5, 29.0], "elements": "Si O O Si Si O O O O Si O O O Si O Si O Si O O O O Si O Si Si Si Si O O Si O O O Si Si Si Si O O O O Si O O O Si O O O O O O O O Si O O O O O O O O O Si O Si O Si O Si O O O Hf O O Hf O Hf Hf Hf O O Hf Hf O Hf O O O Hf O Hf O O O O O Hf Hf O O Hf O Hf O O O O O O Hf Hf O O Hf O O O O O Hf O Hf O O O Hf O Hf O O O Hf Hf O O Hf O O O O O O O Zr In O O O O O O O O Zr O In O Zr In O In Zr", "tags": "0111101011101010110111000111001100110100100001010011111111011110001000012122112121212112222112111121222122111121111221221211222222122112121121211111111111111111111111", "positions_angstrom": [[6.169, 8.598, 8.478], [4.193, 0.008, 12.616], [9.701, 2.998, 9.862], [8.388, 9.493, 10.012], [3.606, 1.401, 13.111], [3.147, 6.063, 6.719], [2.37, 5.005, 11.023], [7.966, 6.501, 5.976], [5.485, 8.367, 9.935], [7.961, 0.615, 12.397], [4.483, 6.145, 15.464], [3.481, 0.656, 8.139], [2.069, 1.204, 13.67], [1.668, 5.991, 7.409], [5.582, 6.241, 11.911], [1.436, 3.488, 6.11], [6.994, 0.348, 13.691], [7.848, 3.84, 14.825], [7.749, 8.847, 8.67], [2.754, 7.903, 13.918], [5.069, 1.334, 10.126], [4.343, 6.017, 9.572], [9.06, 3.06, 6.456], [9.16, 4.525, 7.1], [2.323, 1.757, 8.326], [1.618, 0.372, 14.987], [10.286, 9.303, 13.243], [2.869, 6.291, 10.147], [2.502, 4.258, 5.097], [5.231, 5.897, 5.319], [8.646, 6.609, 9.848], [0.592, 3.788, 12.654], [0.892, 1.212, 8.848], [1.892, 6.64, 8.889], [5.651, 5.565, 10.445], [1.839, 4.815, 12.56], [6.396, 6.218, 6.463], [7.237, 0.766, 15.246], [6.425, 4.864, 7.4], [9.197, 1.808, 7.489], [9.458, 0.066, 12.698], [5.918, 7.503, 7.319], [6.14, 3.351, 6.823], [2.119, 2.193, 6.774], [5.834, 2.175, 7.893], [3.084, 2.862, 9.306], [3.899, 4.96, 5.746], [5.433, 8.321, 13.855], [10.445, 3.09, 5.515], [4.702, 3.563, 6.074], [6.02, 0.628, 16.29], [8.383, 4.563, 13.42], [2.904, 7.511, 11.256], [0.952, 8.902, 12.186], [7.074, 6.06, 9.797], [4.254, 2.728, 10.469], [5.371, 3.934, 10.527], [9.197, 0.341, 9.664], [7.493, 2.953, 5.941], [3.512, 2.473, 11.872], [9.343, 5.529, 10.821], [8.973, 8.07, 10.583], [3.017, 4.611, 13.634], [9.209, 6.753, 8.307], [0.376, 6.528, 6.488], [5.028, 0.92, 8.557], [7.355, 10.049, 11.25], [9.854, 1.72, 8.971], [5.696, 10.062, 8.057], [9.309, 6.097, 6.858], [1.32, 4.409, 7.47], [1.94, 7.692, 12.569], [7.39, 10.165, 22.085], [7.849, 9.142, 18.217], [2.136, 2.43, 23.851], [5.64, 3.801, 22.376], [9.087, 3.333, 20.259], [5.764, 0.98, 19.851], [3.892, 6.384, 23.478], [2.923, 7.782, 17.153], [2.14, 3.8, 22.378], [6.18, 10.274, 18.122], [9.139, 9.051, 22.378], [0.013, 0.643, 19.306], [5.642, 5.239, 23.902], [7.328, 2.472, 19.803], [0.347, 5.944, 19.985], [7.388, 7.639, 21.894], [0.392, 6.386, 23.478], [0.387, 7.638, 21.894], [9.14, 7.681, 23.852], [5.738, 8.521, 19.901], [3.97, 8.478, 15.37], [5.641, 10.489, 23.901], [4.04, 3.903, 15.215], [2.945, 10.164, 15.594], [8.955, 6.035, 20.438], [0.497, 9.415, 17.56], [2.137, 7.679, 23.854], [8.387, 10.229, 15.878], [2.139, 9.05, 22.38], [7.391, 6.386, 23.478], [3.884, 7.638, 21.895], [7.363, 6.624, 17.897], [0.39, 1.137, 23.476], [0.39, 10.164, 22.088], [7.786, 8.148, 16.415], [4.3, 6.109, 18.997], [10.004, 7.44, 18.755], [1.789, 7.37, 19.484], [0.386, 2.388, 21.892], [2.379, 9.611, 20.272], [2.898, 2.217, 19.229], [0.418, 9.185, 19.546], [7.84, 7.571, 19.699], [9.14, 10.489, 23.902], [3.883, 2.388, 21.892], [3.917, 4.103, 19.192], [0.391, 4.915, 22.089], [2.14, 10.488, 23.902], [4.126, 10.041, 18.461], [5.637, 2.431, 23.847], [1.913, 4.3, 20.226], [3.7, 8.056, 19.093], [2.142, 5.238, 23.903], [3.89, 1.137, 23.476], [9.137, 2.431, 23.848], [3.89, 4.914, 22.088], [5.637, 7.68, 23.85], [9.14, 3.802, 22.376], [7.81, 1.309, 18.29], [7.39, 1.137, 23.475], [3.889, 10.164, 22.088], [9.386, 7.997, 13.489], [4.724, 4.01, 17.397], [5.639, 9.052, 22.377], [3.778, 0.698, 20.048], [7.385, 2.39, 21.891], [5.668, 3.695, 20.13], [0.881, 7.212, 17.154], [9.141, 5.239, 23.902], [9.086, 9.049, 20.392], [7.391, 4.916, 22.086], [5.673, 8.452, 16.757], [4.396, 2.202, 14.301], [0.549, 9.692, 14.616], [8.086, 2.155, 12.018], [9.351, 3.736, 11.668], [0.592, 2.592, 19.694], [10.209, 2.697, 17.812], [0.677, 1.35, 15.936], [2.411, 3.536, 16.235], [9.076, 4.455, 15.737], [7.942, 2.244, 15.162], [0.682, 5.278, 18.057], [7.586, 6.718, 15.003], [0.824, 5.856, 15.552], [9.61, 6.282, 14.456], [1.065, 6.295, 12.828], [5.93, 6.254, 13.874], [6.29, 4.303, 14.973], [9.815, 0.671, 17.319], [5.56, 5.983, 17.216], [9.671, 7.563, 16.125], [5.273, 8.972, 11.862], [0.535, 3.927, 16.46]]}, "structure_after_r2SCAN": {"cell_angstrom": [10.5, 10.5, 29.0], "elements": "Si O O Si Si O O O O Si O O O Si O Si O Si O O O O Si O Si Si Si Si O O Si O O O Si Si Si Si O O O O Si O O O Si O O O O O O O O Si O O O O O O O O O Si O Si O Si O Si O O O Hf O O Hf O Hf Hf Hf O O Hf Hf O Hf O O O Hf O Hf O O O O O Hf Hf O O Hf O Hf O O O O O O Hf Hf O O Hf O O O O O Hf O Hf O O O Hf O Hf O O O Hf Hf O O Hf O O O O O O O Zr In O O O O O O O O Zr O In O Zr In O In Zr", "tags": "0111101011101010110111000111001100110100100001010011111111011110001000012122112121212112222112111121222122111121111221221211222222122112121121211111111111111111111111", "positions_angstrom": [[6.169, 8.598, 8.478], [4.257, 0.284, 12.742], [9.758, 3.028, 9.836], [8.386, 9.528, 9.988], [3.728, 1.736, 13.137], [3.147, 6.063, 6.719], [2.422, 5.125, 11.099], [7.966, 6.501, 5.976], [5.497, 8.411, 9.955], [7.984, 0.817, 12.265], [4.612, 6.401, 15.288], [3.481, 0.656, 8.139], [2.15, 1.578, 13.546], [1.668, 5.991, 7.409], [5.54, 5.748, 11.95], [1.436, 3.488, 6.11], [7.048, 0.567, 13.579], [7.966, 4.12, 14.712], [7.749, 8.847, 8.67], [2.731, 8.142, 13.843], [5.048, 1.285, 10.144], [4.364, 6.075, 9.58], [9.06, 3.06, 6.456], [9.16, 4.525, 7.1], [2.323, 1.757, 8.326], [1.716, 0.726, 14.852], [10.354, 9.611, 13.127], [2.894, 6.369, 10.148], [2.502, 4.258, 5.097], [5.231, 5.897, 5.319], [8.647, 6.679, 9.833], [0.565, 3.966, 12.669], [0.892, 1.212, 8.848], [1.892, 6.64, 8.889], [5.676, 5.514, 10.381], [1.814, 4.988, 12.606], [6.396, 6.218, 6.463], [7.326, 1.066, 15.098], [6.425, 4.864, 7.4], [9.197, 1.808, 7.489], [9.509, 0.341, 12.519], [5.918, 7.503, 7.319], [6.14, 3.351, 6.823], [2.119, 2.193, 6.774], [5.834, 2.175, 7.893], [3.074, 2.845, 9.326], [3.899, 4.96, 5.746], [5.436, 8.494, 13.547], [10.445, 3.09, 5.515], [4.702, 3.563, 6.074], [6.101, 0.965, 16.123], [8.455, 4.823, 13.294], [2.905, 7.652, 11.182], [1.014, 9.149, 12.087], [7.079, 6.152, 9.824], [4.34, 2.782, 10.381], [5.498, 3.892, 10.131], [9.2, 0.357, 9.64], [7.493, 2.953, 5.941], [3.798, 2.776, 11.888], [9.408, 5.618, 10.767], [8.973, 8.132, 10.589], [2.851, 4.722, 13.806], [9.209, 6.753, 8.307], [0.376, 6.528, 6.488], [5.028, 0.92, 8.557], [7.359, 10.175, 11.191], [9.854, 1.72, 8.971], [5.696, 10.062, 8.057], [9.309, 6.097, 6.858], [1.32, 4.409, 7.47], [1.951, 7.897, 12.481], [7.425, 10.451, 21.862], [7.922, 9.445, 18.017], [2.172, 2.715, 23.628], [5.676, 4.087, 22.152], [9.1, 3.649, 20.043], [5.833, 1.242, 19.652], [3.927, 6.67, 23.255], [2.997, 8.09, 16.902], [2.175, 4.085, 22.155], [6.266, 10.563, 17.927], [9.175, 9.337, 22.155], [0.026, 0.966, 19.099], [5.678, 5.525, 23.679], [7.316, 2.809, 19.566], [0.386, 6.238, 19.782], [7.424, 7.925, 21.671], [0.427, 6.672, 23.255], [0.422, 7.924, 21.671], [9.175, 7.966, 23.628], [5.805, 8.736, 19.666], [4.062, 8.789, 15.152], [5.677, 10.775, 23.678], [4.216, 4.233, 15.245], [3.018, 10.471, 15.441], [9.002, 6.342, 20.238], [0.535, 9.768, 17.344], [2.172, 7.965, 23.63], [8.479, 10.539, 15.714], [2.174, 9.336, 22.156], [7.427, 6.672, 23.254], [3.92, 7.924, 21.672], [7.529, 6.926, 17.693], [0.425, 1.422, 23.253], [0.425, 10.449, 21.865], [7.922, 8.458, 16.222], [4.323, 6.338, 18.62], [10.073, 7.768, 18.564], [1.85, 7.659, 19.22], [0.421, 2.673, 21.669], [2.407, 9.909, 20.057], [2.931, 2.441, 19.017], [0.465, 9.508, 19.319], [7.896, 7.878, 19.498], [9.175, 10.775, 23.678], [3.919, 2.673, 21.669], [3.884, 4.315, 18.671], [0.427, 5.201, 21.866], [2.176, 10.774, 23.679], [4.215, 10.286, 18.269], [5.673, 2.716, 23.624], [1.923, 4.577, 19.988], [3.763, 8.29, 18.832], [2.178, 5.524, 23.68], [3.926, 1.422, 23.253], [9.172, 2.716, 23.624], [3.926, 5.2, 21.865], [5.673, 7.966, 23.627], [9.176, 4.087, 22.153], [7.882, 1.618, 18.089], [7.426, 1.423, 23.251], [3.925, 10.449, 21.865], [9.459, 8.312, 13.406], [5.226, 4.176, 17.186], [5.675, 9.337, 22.154], [3.838, 0.96, 19.836], [7.421, 2.676, 21.668], [5.628, 3.961, 19.882], [0.969, 7.482, 16.976], [9.176, 5.525, 23.678], [9.134, 9.362, 20.178], [7.426, 5.202, 21.863], [5.806, 8.778, 16.472], [4.459, 2.489, 14.386], [0.578, 10.123, 14.477], [7.989, 2.351, 11.868], [9.374, 3.849, 11.596], [0.605, 2.907, 19.502], [10.257, 3.048, 17.606], [0.895, 1.785, 15.827], [2.747, 4.147, 16.716], [9.212, 4.731, 15.599], [8.083, 2.512, 14.986], [0.664, 5.583, 17.868], [7.665, 6.989, 14.845], [0.926, 6.088, 15.403], [9.714, 6.529, 14.291], [1.053, 6.509, 12.77], [6.061, 6.511, 13.658], [6.414, 4.573, 14.869], [9.88, 1.028, 17.127], [5.798, 6.228, 16.972], [9.795, 7.844, 15.922], [5.292, 9.44, 11.682], [0.739, 4.207, 16.312]]}, "run_times": ["melt and quench of 2 cells with the learned potential PET-MAD, 64 runs (166 atoms): 2,356 to 4,833 s each on 4 vCPUs (AMD EPYC, Intel Xeon).", "r²SCAN relaxation, 128 runs (166 atoms): 92 to 1,070 s each on 16 vCPUs (AMD EPYC, Intel Xeon).", "HSE06 single point, 4 runs (166 atoms): 469 to 972 s each on 16 vCPUs (AMD EPYC, Intel Xeon)."]}